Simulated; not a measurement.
{"formula": "Ni2Rh4Sn2B", "space_group": "I4/mmm", "property": "magnetocrystalline anisotropy and orbital moments", "method": {"name": "r²SCAN with spin–orbit coupling, in the projected form, by second variation, summed by tetrahedra", "program": "dft", "known_error": "On 20 ferromagnetic metals in our tests, given their measured structures and orders, it had the measured easy direction for 16 and the anisotropy constant within a factor of two for 10, but another order can reverse its sign. r²SCAN has no unique form for spins that can tilt. On 60 random magnets with small cells, in the DFT code but with smearing, older PAW data and coarser k-meshes, the spin–orbit part in its multicollinear form, which we trust less, differed from the projected form's by a median of 21%, and had the other sign for 6. In the projected form, second variation came within 10% of self-consistent runs for 56 of the 58 of those that had both."}, "notes": ["The anisotropy is for 0 K, and includes the dipolar energy. We haven't tested the orbital moments against measurements."], "caution": "The crystal's structure or ground state is in some doubt; see the notes after the results.", "structure": {"cell": {"a": 5.669, "c": 7.611}, "sites": [["Ni", "4e", 0, 0, 0.2592], ["Rh", "8h", 0.2547, 0.2547, 0], ["Sn", "4d", 0, 0.5, 0.25], ["B", "2a", 0, 0, 0]], "relaxed_in": "r²SCAN", "starting_structure": "a calculated one from the Alexandria database"}, "values": {"anisotropy_constant_MJ_per_m3": -0.27, "anisotropy_energy_meV_per_magnetic_atom": -0.1, "easy_plane_at_right_angles_to": "c", "direction_is_clear_of_the_k_point_error": true, "spin_magnetisation_T": 0.09, "orbital_moments_μB": {"spins along c": {"Ni": 0.019, "Rh": 0.005}, "spins along a": {"Ni": 0.017, "Rh": 0.005}}}, "ground_state": {"method": "r²SCAN", "program": "dft", "energy_above_hull_meV_per_atom": 9, "magnetic_order": "ferromagnetic", "kind_of_order_is_decided_in_this_method": false}, "notes_on_the_results": {"notes": ["Spin–orbit coupling is added to the collinear state by second variation. In r²SCAN the spin moments within atomic spheres are Ni 0.36, Rh 0.10 μB.", "The spins lie in the plane at right angles to c. Along c they cost 0.105 meV per magnetic atom more, so K = −0.274 MJ/m³, to within about 0.075 from the k-points and how they are summed.", "In meV per magnetic atom, the energy along a less that along c is made of −0.063 from spin–orbit coupling in second variation with smearing, −0.042 from removing the smearing and +0.000 from the dipolar fields between the atoms (without a sample's shape). Half the change in each element's spin–orbit energy is Ni +0.102, Rh −0.149, Sn −0.015, B +0.000. That splits what two elements cause together equally between them, and would add up to the first part if second order were exact. The shares leave out what removing the smearing adds, so they are at best a rough guide to which element causes the anisotropy.", "Orbital moments are means over a site's atoms, projected on orthogonalised (Löwdin) atomic orbitals, in second variation, and positive where parallel to the atom's spin.", "The anisotropy field 2|K|/M would be 7.3 T, but no field, magnetic hardness or energy product is given as a value where μ₀M is under 0.2 T.", "The dipolar part is summed over the spin density of the run without spin–orbit coupling. It leaves out each atom's field on itself, taking an atom to be all the points that lie nearest to it.", "In its projected form, r²SCAN sees the spin density only along the direction that is being tested, so a tilt of the spins away from that direction has no exchange field.", "The finest k-mesh has 2,744 points. The directions' energies are summed on it by tetrahedra, which have no smearing but converge more slowly with the k-mesh. The density, the spin and orbital moments and the elements' shares have a Gaussian smearing of 0.1 eV. The PAW data and the cutoff, of 528 eV, are the defaults of the DFT code.", "The remaining notes are on the crystal's structure and ground state.", "The magnetic order is undecided, since the lowest states are too close to rank with confidence. DFT often gives a metal weak moments that the real one lacks, so this one's may not be real."]}, "run_times": {"this_property": ["r²SCAN single point (9 atoms, 7×7×7 k-mesh, spin-polarised): 12 s on 4 vCPUs (AMD EPYC).", "NumPy and SciPy, dipolar sum over the spin density: 3 s on 4 vCPUs (AMD EPYC).", "r²SCAN single point with force-theorem magnetic anisotropy, continued from the converged state (9 atoms, 7×7×7 k-mesh, 14×14×14 k-mesh for the non-self-consistent bands, spin-polarised): 1.8 min on 4 vCPUs (AMD EPYC).", "Together these used 8.3 vCPU-minutes."]}}